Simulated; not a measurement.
{"formula": "RaScAtO6", "space_group": "P312", "property": "spin–orbit splittings at the band edges", "method": {"name": "r²SCAN with spin–orbit coupling", "program": "dft", "known_error": "In our tests on 11 semiconductors with no atom heavier than tellurium, r²SCAN's split-off energies were typically 5% under the measured ones (in Carrier and Wei, arXiv:cond-mat/0403409), while its gaps are usually too narrow, and its spin splittings have had only one test against measurement (Sakano et al., arXiv:1205.3005)."}, "notes": ["The bands, and so the gap, were made self-consistent with spin–orbit coupling, with no atom moved.", "Coordinates of k are in the reciprocal axes of the conventional cell.", "The remaining notes are on the crystal's structure and ground state.", "Nearly all the compounds of At and Ra from which the hull is built are copies of like elements' compounds, so a missing competing phase is likelier than usual.", "Spin–orbit coupling, left out unless a result names it, is strong in At. In our r²SCAN tests it raised four astatides' formation energies by 0.2 eV per At atom, lowered KAtF₄'s by as much, and narrowed the astatides' gaps by up to 0.9 eV.", "The gap in r²SCAN is typically 20 to 30% too narrow, by our tests."], "caution": "Some of these results are doubtful; see the notes after them.", "values": {"r²SCAN_gap_without_the_coupling_eV": 1.53, "r²SCAN_gap_with_the_coupling_eV": 1.52, "valence_top_at": "near k = (0.03, 0, 0)", "conduction_bottom_at": "Γ", "valence_spin_splitting_meV": 12, "valence_spin_splitting_coefficient_α_eV_Å": 0.15, "conduction_spin_splitting_meV": 0, "conduction_spin_splitting_coefficient_α_eV_Å": "under 0.05"}, "structure": {"cell": {"a": 5.527, "c": 5.883}, "sites": [["Ra", "1a", 0, 0, 0], ["Sc", "1d", "1/3", "2/3", 0.5], ["At", "1f", "2/3", "1/3", 0.5], ["O", "6l", 0.3952, 0.016, 0.6938]], "relaxed_in": "r²SCAN", "starting_structure": "a guess, made by putting other elements into another crystal's structure, with its cell estimated from like compounds, by learned potentials and a fit to DFT's volumes"}, "ground_state": {"method": "r²SCAN", "program": "dft", "energy_above_hull_meV_per_atom": 57, "magnetic_order": "none"}, "notes_on_the_results": {"notes": ["r²SCAN's gap with the coupling, 1.52 eV, is well under HSE06's with spin–orbit coupling, 2.59, which can make the spin splittings many times too large.", "Without the coupling, the valence edge at Γ has three levels within 263 meV. With it, the second pair of levels there lies 257 meV lower than the first, and the third 365 meV lower. The closest fit to one threefold level has a split-off energy of 153 meV. That doesn't count as a value, since the fit misses one of the levels by 16 meV.", "Without the coupling, the conduction edge isn't a threefold level that lies clear of the other bands, so it gets no split-off energy.", "Spins at the valence edge: the band's two branches lie 12 meV apart. The edge lies 0.041 Å⁻¹ from Γ, where time reversal makes them meet, and 2.9 meV higher than the band there. Near Γ they part by 2αk, with a linear coefficient α of 0.15 eV Å across [0 0 1] and next to nothing along it. The spins point towards the point or away from it, in a radial pattern, one way where k lies along [0 0 1] and the other way where it lies across that. Their component along any one axis makes up at most 50% of their squared length, with each direction of k weighted by its splitting squared. Rashba's pattern makes up 0% of the spins' squared length, with the same weights.", "Spins at the conduction edge: the band's two branches lie within 1 meV of each other. Near Γ they have no splitting that is linear in k, or one with a coefficient under 0.05 eV Å. The fit gives about 0.006, which is too small to be resolved here."]}, "run_times": {"this_property": ["r²SCAN+SOC single point with band energies (9 atoms, 4×4×4 k-mesh, with a search for the band edges over many further k-points): 37 s on 16 vCPUs (AMD EPYC)."]}}